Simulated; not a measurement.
{"formula": "HoAuSn", "space_group": "F-43m", "property": "band gap under pressure", "method": {"name": "r²SCAN, from cells of slightly less and more volume with the shape and atoms relaxed, at 0 K", "program": "our DFT code", "known_error": "In our tests of r²SCAN on nine mostly stiff crystals without moments, the gap's dE/d ln V was on average 1.0 eV from the measured one and its dE/dP 7 meV per GPa, though a soft crystal's error per GPa can be many times that; none of those tests used our PAW files with 4f in the core."}, "notes": ["With 4f held in the core, the band edges are those of the other electrons, and the real crystal may have a 4f level between them.", "The remaining notes are on the crystal's structure and ground state.", "Ho is calculated as trivalent, with its 4f electrons held in the core, so their moment and levels are left out. Its PAW file is pslibrary's, regenerated with an added f projector that was set by agreement with VASP.", "In an intermetallic compound, boride, carbide or silicide of a transition metal, the gap in r²SCAN can be too wide as well as too narrow.", "With spin–orbit coupling a gap in r²SCAN is usually too narrow, so it needn't be nearer the real one than the gap without.", "The ground state's values with spin–orbit coupling are our DFT code's without it, plus the changes that VASP finds in r²SCAN, since our DFT code can't add it with our PAW files that hold 4f electrons in the core."], "caution": "Some of these results are doubtful; see the notes after them.", "values": {"gap_slope_with_pressure_meV_per_GPa": 8.3, "gap_slope_with_log_volume_eV": -0.77, "least_direct_gap_slope_with_log_volume_eV": -8.26, "hydrostatic_bulk_modulus_GPa": 92.7}, "structure": {"cell": {"a": 6.657}, "sites": [["Ho", "4a", 0, 0, 0], ["Au", "4c", 0.25, 0.25, 0.25], ["Sn", "4b", 0.5, 0.5, 0.5]], "relaxed_in": "r²SCAN", "starting_structure": "a measured one from the Crystallography Open Database"}, "ground_state": {"method": "r²SCAN", "program": "our DFT code", "energy_above_hull_meV_per_atom": 0, "band_gap_eV": 0.13, "band_gap_with_spin_orbit_eV": 0.0, "magnetic_order_without_4f_moments": "none"}, "notes_on_the_results": {"notes": ["With 1% less and more volume (steps of 0.01 in ln V), and the shape and atoms relaxed, the pressure changes by +0.95 and −0.91 GPa, which is a bulk modulus of 92.7 GPa.", "The r²SCAN gap changes by +8 meV when squeezed and by −8 meV when stretched, so dE/d ln V is −0.77 eV and dE/dP is 8.3 meV per GPa.", "The least direct gap changes by +83 meV when squeezed and by −82 meV when stretched, so its dE/d ln V is −8.26 eV and its dE/dP is 89.0 meV per GPa.", "A slope of under 1 eV in the volume is within the method's error, so even its sign is unsure.", "Spin–orbit coupling closes the gap in r²SCAN, so these values, which leave it out, may be far off."]}, "run_times": {"this_property": ["Our DFT code, r²SCAN relaxation in a fixed cell, 3 runs (3 atoms, 8×8×8 k-mesh, 1 step): 7 to 8 s each on 4 vCPUs (AMD EPYC), summing to 23 s.", "Our DFT code, r²SCAN single point with band energies, 2 runs (3 atoms, 7×7×7 k-mesh, bands at 72 k-points): 8 s each on 4 vCPUs (AMD EPYC).", "Together these used 2.6 vCPU-minutes."]}}